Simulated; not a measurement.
{"material": "Si₀.₄₆₈₇₅Ge₀.₅₃₁₂₅/Si₀.₅₉₃₇₅Ge₀.₃₁₂₅Sn₀.₀₉₃₇₅ on Si₀.₅₆₂₅Ge₀.₄₃₇₅(110)", "family": "junctions of silicon, germanium and tin", "design": {"substrate": "Si0.5625Ge0.4375", "face": "110", "first": "Si0.46875Ge0.53125", "second": "Si0.59375Ge0.3125Sn0.09375"}, "junction": "Si₀.₄₆₈₇₅Ge₀.₅₃₁₂₅/Si₀.₅₉₃₇₅Ge₀.₃₁₂₅Sn₀.₀₉₃₇₅ on Si₀.₅₆₂₅Ge₀.₄₃₇₅(110)", "substrate": "Si0.5625Ge0.4375", "face": "110", "method": "VASP. Each layer is strained to the substrate's lattice and relaxed in r²SCAN+rVV10. Its band edges are HSE06's, plus the shift that spin–orbit coupling gives the valence edge in r²SCAN. A superlattice of the two, relaxed in r²SCAN, lines them up. An alloy's conduction edge is the centre of its lowest unfolded valley. Its valence edge comes from the centre of its cell's three top levels, split again by the standard three-band formula, with its parents' calculated splitting under this strain and the cell's own strength of spin–orbit coupling.", "check_against_measurements": {"summary": "Against 19 measured junctions on (001), the barrier for holes missed by 0.10 eV on average, which passed narrowly. Most were measured by only one laboratory each, 17 have pure silicon as one side, and only three differ in tin, by up to 10%. The four barriers for electrons all join silicon to alloys with at most 35% germanium, so those in germanium-rich or tin alloys are unchecked, as are junctions of germanium with its tin alloys, the (110) face and the gaps.", "properties": {"barrier for holes": {"bar": "met", "least_change_taken_as_resolved": "0.2 eV"}, "barrier for electrons": {"bar": "missed, with only four measured junctions against the six needed, though those were 0.05 eV off on average", "least_change_taken_as_resolved": "0.2 eV"}}}, "limits": "The atoms are at rest and the interfaces abrupt. Each layer is taken as coherent and uniform, whether or not it could be grown so. This method's gaps are mostly too small, by up to about 0.3 eV in cubic III–V compounds, 0.5 in cubic II–VI ones and 0.9 in ZnO, so it can close a narrow gap that is really open. Against the centre of the top levels in cells of 256 atoms, in r²SCAN without spin–orbit coupling, an alloy's valence edge was mostly within 0.04 eV, but up to 0.12 too low in alloys of very unlike anions, whose highest, partly localised level lay up to 0.18 above it. The small cell also mixes the valleys, so the conduction edge can lie 0.3 eV above the cell's lowest level, and is then uncertain by about 0.1.", "definition": "A barrier is the step in energy that a carrier meets in passing from the first layer into the second, as the mean of the superlattice's two interfaces. For electrons it is the second layer's conduction edge less the first's, and for holes the first layer's valence edge less the second's.", "barriers_eV": {"HSE06": {"electrons": -0.162, "holes": -0.094}, "HSE06 with spin–orbit coupling": {"electrons": -0.162, "holes": -0.093}}, "alignment_as_calculated": "of type I, with both carriers in the second layer, though its smaller barrier is near enough to zero for the method's error to change the type", "first_layer": {"material": "Si0.46875Ge0.53125", "cell": "one special quasirandom structure of 32 atoms", "unstrained_a_by_Vegards_law_A": 5.548, "mean_strain_in_plane_percent": -0.38, "strain_along_growth_axis_percent": -0.07, "mean_tensile_stress_in_plane_GPa": -0.5, "mean_bond_lengths_A": {"Ge–Ge": 2.434, "Si–Ge": 2.392, "Si–Si": 2.356}, "band_gap_eV": {"HSE06": 0.998, "HSE06 with spin–orbit coupling": 0.94}, "HSE06_valleys_above_conduction_edge_eV": {"Δ": [0.05, 0.05, 0.0], "X": [0.18, 0.17, 0.1], "L": [0.46, 0.46, 0.42, 0.43], "Γ": [1.46]}, "splitting_of_top_two_valence_bands_from_its_parents_under_this_strain_eV": 0.032, "small_cells_own_highest_level_above_the_valence_edge_eV": -0.005, "structure_before_relaxing": {"cell_A": [[7.816, 0.0, 0.0], [0.0, 11.054, 0.0], [0.0, 0.0, 7.864]], "symbols": ["Ge", "Ge", "Ge", "Ge", "Ge", "Si", "Si", "Si", "Si", "Si", "Si", "Ge", "Si", "Ge", "Si", "Si", "Ge", "Si", "Ge", "Ge", "Ge", "Ge", "Ge", "Si", "Si", "Ge", "Ge", "Ge", "Si", "Si", "Ge", "Si"], "positions_A": [[0.0, 0.0, 0.983], [0.0, 1.382, 2.949], [1.954, 2.764, 2.949], [1.954, 4.145, 0.983], [0.0, 0.0, 4.915], [0.0, 1.382, 6.881], [1.954, 2.764, 6.881], [1.954, 4.145, 4.915], [0.0, 5.527, 0.983], [0.0, 6.909, 2.949], [1.954, 8.29, 2.949], [1.954, 9.672, 0.983], [0.0, 5.527, 4.915], [0.0, 6.909, 6.881], [1.954, 8.29, 6.881], [1.954, 9.672, 4.915], [3.908, 0.0, 0.983], [3.908, 1.382, 2.949], [5.862, 2.764, 2.949], [5.862, 4.145, 0.983], [3.908, 0.0, 4.915], [3.908, 1.382, 6.881], [5.862, 2.764, 6.881], [5.862, 4.145, 4.915], [3.908, 5.527, 0.983], [3.908, 6.909, 2.949], [5.862, 8.29, 2.949], [5.862, 9.672, 0.983], [3.908, 5.527, 4.915], [3.908, 6.909, 6.881], [5.862, 8.29, 6.881], [5.862, 9.672, 4.915]]}, "structure_after_relaxing": {"cell_A": [[7.816, 0.0, 0.0], [0.0, 11.054, 0.0], [0.0, 0.0, 7.841]], "symbols": ["Ge", "Ge", "Ge", "Ge", "Ge", "Si", "Si", "Si", "Si", "Si", "Si", "Ge", "Si", "Ge", "Si", "Si", "Ge", "Si", "Ge", "Ge", "Ge", "Ge", "Ge", "Si", "Si", "Ge", "Ge", "Ge", "Si", "Si", "Ge", "Si"], "positions_A": [[0.014, 0.025, 0.945], [0.004, 1.386, 2.955], [1.984, 2.788, 2.971], [1.953, 4.165, 0.954], [0.012, -0.034, 4.935], [0.029, 1.408, 6.843], [1.926, 2.787, 6.83], [1.953, 4.165, 4.925], [0.012, 5.559, 1.004], [0.03, 6.881, 2.955], [1.927, 8.268, 2.97], [1.955, 9.616, 0.98], [0.01, 5.508, 4.877], [0.025, 6.887, 6.847], [1.981, 8.268, 6.832], [1.955, 9.617, 4.901], [3.896, 0.025, 1.006], [3.903, 1.387, 2.957], [5.831, 2.788, 2.971], [5.862, 4.2, 0.98], [3.898, -0.034, 4.873], [3.879, 1.408, 6.844], [5.893, 2.788, 6.831], [5.862, 4.196, 4.902], [3.896, 5.559, 0.95], [3.878, 6.88, 2.955], [5.893, 8.269, 2.97], [5.863, 9.668, 0.976], [3.897, 5.508, 4.933], [3.882, 6.886, 6.847], [5.831, 8.269, 6.831], [5.863, 9.665, 4.904]]}}, "second_layer": {"material": "Si0.59375Ge0.3125Sn0.09375", "cell": "one special quasirandom structure of 32 atoms", "unstrained_a_by_Vegards_law_A": 5.603, "mean_strain_in_plane_percent": -1.36, "strain_along_growth_axis_percent": 0.57, "mean_tensile_stress_in_plane_GPa": -2.5, "mean_bond_lengths_A": {"Ge–Ge": 2.433, "Ge–Sn": 2.56, "Si–Ge": 2.398, "Si–Si": 2.351, "Si–Sn": 2.523}, "band_gap_eV": {"HSE06": 0.741, "HSE06 with spin–orbit coupling": 0.685}, "HSE06_valleys_above_conduction_edge_eV": {"Δ": [0.19, 0.19, 0.0], "X": [0.28, 0.29, 0.04], "L": [0.78, 0.79, 0.52, 0.57], "Γ": [1.64]}, "splitting_of_top_two_valence_bands_from_its_parents_under_this_strain_eV": 0.088, "small_cells_own_highest_level_above_the_valence_edge_eV": 0.001, "structure_before_relaxing": {"cell_A": [[7.816, 0.0, 0.0], [0.0, 11.054, 0.0], [0.0, 0.0, 7.989]], "symbols": ["Si", "Si", "Ge", "Si", "Sn", "Si", "Si", "Si", "Si", "Si", "Ge", "Si", "Si", "Si", "Ge", "Ge", "Si", "Ge", "Si", "Si", "Si", "Ge", "Si", "Ge", "Si", "Ge", "Ge", "Sn", "Si", "Sn", "Si", "Ge"], "positions_A": [[0.0, 0.0, 0.999], [0.0, 1.382, 2.996], [1.954, 2.764, 2.996], [1.954, 4.145, 0.999], [0.0, 0.0, 4.993], [0.0, 1.382, 6.99], [1.954, 2.764, 6.99], [1.954, 4.145, 4.993], [0.0, 5.527, 0.999], [0.0, 6.909, 2.996], [1.954, 8.29, 2.996], [1.954, 9.672, 0.999], [0.0, 5.527, 4.993], [0.0, 6.909, 6.99], [1.954, 8.29, 6.99], [1.954, 9.672, 4.993], [3.908, 0.0, 0.999], [3.908, 1.382, 2.996], [5.862, 2.764, 2.996], [5.862, 4.145, 0.999], [3.908, 0.0, 4.993], [3.908, 1.382, 6.99], [5.862, 2.764, 6.99], [5.862, 4.145, 4.993], [3.908, 5.527, 0.999], [3.908, 6.909, 2.996], [5.862, 8.29, 2.996], [5.862, 9.672, 0.999], [3.908, 5.527, 4.993], [3.908, 6.909, 6.99], [5.862, 8.29, 6.99], [5.862, 9.672, 4.993]]}, "structure_after_relaxing": {"cell_A": [[7.816, 0.0, 0.0], [0.0, 11.054, 0.0], [0.0, 0.0, 7.969]], "symbols": ["Si", "Si", "Ge", "Si", "Sn", "Si", "Si", "Si", "Si", "Si", "Ge", "Si", "Si", "Si", "Ge", "Ge", "Si", "Ge", "Si", "Si", "Si", "Ge", "Si", "Ge", "Si", "Ge", "Ge", "Sn", "Si", "Sn", "Si", "Ge"], "positions_A": [[0.107, 0.148, 1.0], [-0.008, 1.491, 2.876], [1.926, 2.826, 2.985], [1.946, 4.159, 0.985], [-0.012, 0.104, 4.975], [0.022, 1.526, 7.083], [1.948, 2.847, 6.979], [1.928, 4.127, 4.994], [-0.005, 5.524, 0.99], [0.023, 6.824, 2.996], [1.935, 8.274, 2.941], [1.926, 9.743, 1.012], [0.046, 5.527, 4.985], [0.007, 6.858, 6.962], [1.857, 8.357, 7.025], [2.028, 9.633, 4.967], [3.803, 0.068, 0.991], [3.913, 1.388, 2.996], [5.884, 2.778, 2.939], [5.87, 4.134, 1.011], [3.912, 0.002, 4.988], [3.886, 1.414, 6.966], [5.869, 2.801, 7.022], [5.897, 4.105, 4.966], [3.912, 5.396, 1.084], [3.877, 6.795, 2.983], [5.873, 8.156, 3.052], [5.891, 9.695, 0.983], [3.873, 5.394, 4.901], [3.908, 6.824, 6.985], [5.969, 8.238, 6.894], [5.784, 9.599, 4.987]]}}, "superlattice_before_relaxing": {"cell_A": [[7.816, 0.0, 0.0], [0.0, 11.054, 0.0], [0.0, 0.0, 31.619]], "symbols": ["Ge", "Ge", "Ge", "Ge", "Ge", "Si", "Si", "Si", "Si", "Si", "Si", "Ge", "Si", "Ge", "Si", "Si", "Ge", "Si", "Ge", "Ge", "Ge", "Ge", "Ge", "Si", "Si", "Ge", "Ge", "Ge", "Si", "Si", "Ge", "Si", "Ge", "Ge", "Ge", "Ge", "Ge", "Si", "Si", "Si", "Si", "Si", "Si", "Ge", "Si", "Ge", "Si", "Si", "Ge", "Si", "Ge", "Ge", "Ge", "Ge", "Ge", "Si", "Si", "Ge", "Ge", "Ge", "Si", "Si", "Ge", "Si", "Si", "Si", "Ge", "Si", "Sn", "Si", "Si", "Si", "Si", "Si", "Ge", "Si", "Si", "Si", "Ge", "Ge", "Si", "Ge", "Si", "Si", "Si", "Ge", "Si", "Ge", "Si", "Ge", "Ge", "Sn", "Si", "Sn", "Si", "Ge", "Si", "Si", "Ge", "Si", "Sn", "Si", "Si", "Si", "Si", "Si", "Ge", "Si", "Si", "Si", "Ge", "Ge", "Si", "Ge", "Si", "Si", "Si", "Ge", "Si", "Ge", "Si", "Ge", "Ge", "Sn", "Si", "Sn", "Si", "Ge"], "positions_A": [[0.014, 0.025, 0.945], [0.004, 1.386, 2.955], [1.984, 2.788, 2.971], [1.953, 4.165, 0.954], [0.012, 11.02, 4.935], [0.029, 1.408, 6.843], [1.926, 2.787, 6.83], [1.953, 4.165, 4.925], [0.012, 5.559, 1.004], [0.03, 6.881, 2.955], [1.927, 8.268, 2.97], [1.955, 9.616, 0.98], [0.01, 5.508, 4.877], [0.025, 6.887, 6.847], [1.981, 8.268, 6.832], [1.955, 9.617, 4.901], [3.896, 0.025, 1.006], [3.903, 1.387, 2.957], [5.831, 2.788, 2.971], [5.862, 4.2, 0.98], [3.898, 11.02, 4.873], [3.879, 1.408, 6.844], [5.893, 2.788, 6.831], [5.862, 4.196, 4.902], [3.896, 5.559, 0.95], [3.878, 6.88, 2.955], [5.893, 8.269, 2.97], [5.863, 9.668, 0.976], [3.897, 5.508, 4.933], [3.882, 6.886, 6.847], [5.831, 8.269, 6.831], [5.863, 9.665, 4.904], [0.014, 0.025, 8.786], [0.004, 1.386, 10.796], [1.984, 2.788, 10.812], [1.953, 4.165, 8.795], [0.012, 11.02, 12.775], [0.029, 1.408, 14.684], [1.926, 2.787, 14.671], [1.953, 4.165, 12.766], [0.012, 5.559, 8.845], [0.03, 6.881, 10.796], [1.927, 8.268, 10.811], [1.955, 9.616, 8.821], [0.01, 5.508, 12.718], [0.025, 6.887, 14.688], [1.981, 8.268, 14.673], [1.955, 9.617, 12.742], [3.896, 0.025, 8.847], [3.903, 1.387, 10.797], [5.831, 2.788, 10.812], [5.862, 4.2, 8.821], [3.898, 11.02, 12.714], [3.879, 1.408, 14.684], [5.893, 2.788, 14.672], [5.862, 4.196, 12.743], [3.896, 5.559, 8.791], [3.878, 6.88, 10.796], [5.893, 8.269, 10.811], [5.863, 9.668, 8.817], [3.897, 5.508, 12.774], [3.882, 6.886, 14.688], [5.831, 8.269, 14.672], [5.863, 9.665, 12.745], [0.107, 0.148, 16.682], [7.808, 1.491, 18.558], [1.926, 2.826, 18.666], [1.946, 4.159, 16.667], [7.804, 0.104, 20.657], [0.022, 1.526, 22.764], [1.948, 2.847, 22.661], [1.928, 4.127, 20.676], [7.812, 5.524, 16.672], [0.023, 6.824, 18.677], [1.935, 8.274, 18.623], [1.926, 9.743, 16.694], [0.046, 5.527, 20.667], [0.007, 6.858, 22.644], [1.857, 8.357, 22.707], [2.028, 9.633, 20.649], [3.803, 0.068, 16.673], [3.913, 1.388, 18.678], [5.884, 2.778, 18.621], [5.87, 4.134, 16.693], [3.912, 0.002, 20.67], [3.886, 1.414, 22.648], [5.869, 2.801, 22.704], [5.897, 4.105, 20.648], [3.912, 5.396, 16.765], [3.877, 6.795, 18.665], [5.873, 8.156, 18.733], [5.891, 9.695, 16.665], [3.873, 5.394, 20.582], [3.908, 6.824, 22.667], [5.969, 8.238, 22.576], [5.784, 9.599, 20.669], [0.107, 0.148, 24.651], [7.808, 1.491, 26.527], [1.926, 2.826, 26.635], [1.946, 4.159, 24.635], [7.804, 0.104, 28.625], [0.022, 1.526, 30.733], [1.948, 2.847, 30.63], [1.928, 4.127, 28.644], [7.812, 5.524, 24.64], [0.023, 6.824, 26.646], [1.935, 8.274, 26.592], [1.926, 9.743, 24.663], [0.046, 5.527, 28.636], [0.007, 6.858, 30.613], [1.857, 8.357, 30.676], [2.028, 9.633, 28.617], [3.803, 0.068, 24.641], [3.913, 1.388, 26.647], [5.884, 2.778, 26.59], [5.87, 4.134, 24.662], [3.912, 0.002, 28.638], [3.886, 1.414, 30.617], [5.869, 2.801, 30.672], [5.897, 4.105, 28.616], [3.912, 5.396, 24.734], [3.877, 6.795, 26.633], [5.873, 8.156, 26.702], [5.891, 9.695, 24.634], [3.873, 5.394, 28.551], [3.908, 6.824, 30.636], [5.969, 8.238, 30.545], [5.784, 9.599, 28.638]]}, "superlattice_after_relaxing": {"cell_A": [[7.816, 0.0, 0.0], [0.0, 11.054, 0.0], [0.0, 0.0, 31.619]], "symbols": ["Ge", "Ge", "Ge", "Ge", "Ge", "Si", "Si", "Si", "Si", "Si", "Si", "Ge", "Si", "Ge", "Si", "Si", "Ge", "Si", "Ge", "Ge", "Ge", "Ge", "Ge", "Si", "Si", "Ge", "Ge", "Ge", "Si", "Si", "Ge", "Si", "Ge", "Ge", "Ge", "Ge", "Ge", "Si", "Si", "Si", "Si", "Si", "Si", "Ge", "Si", "Ge", "Si", "Si", "Ge", "Si", "Ge", "Ge", "Ge", "Ge", "Ge", "Si", "Si", "Ge", "Ge", "Ge", "Si", "Si", "Ge", "Si", "Si", "Si", "Ge", "Si", "Sn", "Si", "Si", "Si", "Si", "Si", "Ge", "Si", "Si", "Si", "Ge", "Ge", "Si", "Ge", "Si", "Si", "Si", "Ge", "Si", "Ge", "Si", "Ge", "Ge", "Sn", "Si", "Sn", "Si", "Ge", "Si", "Si", "Ge", "Si", "Sn", "Si", "Si", "Si", "Si", "Si", "Ge", "Si", "Si", "Si", "Ge", "Ge", "Si", "Ge", "Si", "Si", "Si", "Ge", "Si", "Ge", "Si", "Ge", "Ge", "Sn", "Si", "Sn", "Si", "Ge"], "positions_A": [[0.001, 0.08, 0.995], [-0.001, 1.371, 3.031], [1.97, 2.766, 2.983], [1.939, 4.152, 0.969], [0.014, 10.993, 4.985], [0.031, 1.404, 6.87], [1.925, 2.785, 6.841], [1.956, 4.159, 4.931], [0.001, 5.573, 0.949], [0.028, 6.87, 2.933], [1.918, 8.269, 2.979], [1.929, 9.672, 1.019], [0.013, 5.502, 4.869], [0.027, 6.875, 6.851], [1.984, 8.258, 6.858], [1.957, 9.6, 4.924], [3.91, 0.025, 0.966], [3.909, 1.379, 2.939], [5.845, 2.772, 2.993], [5.874, 4.153, 0.976], [3.895, 11.014, 4.869], [3.877, 1.403, 6.849], [5.893, 2.786, 6.845], [5.858, 4.2, 4.913], [3.905, 5.457, 1.127], [3.88, 6.89, 3.022], [5.901, 8.271, 2.97], [5.891, 9.671, 0.967], [3.893, 5.511, 4.982], [3.879, 6.875, 6.891], [5.828, 8.254, 6.832], [5.86, 9.653, 4.912], [0.012, 0.022, 8.81], [-0.002, 1.377, 10.822], [1.983, 2.769, 10.829], [1.952, 4.154, 8.814], [0.013, 11.015, 12.8], [0.05, 1.41, 14.706], [1.921, 2.822, 14.707], [1.954, 4.155, 12.773], [0.012, 5.552, 8.86], [0.028, 6.875, 10.815], [1.927, 8.261, 10.835], [1.953, 9.612, 8.845], [0.02, 5.495, 12.738], [0.047, 6.857, 14.721], [1.977, 8.297, 14.725], [1.953, 9.61, 12.767], [3.897, 0.02, 8.861], [3.906, 1.374, 10.825], [5.83, 2.786, 10.852], [5.862, 4.19, 8.848], [3.895, 11.019, 12.759], [3.858, 1.418, 14.744], [5.897, 2.783, 14.745], [5.86, 4.189, 12.796], [3.895, 5.548, 8.823], [3.881, 6.877, 10.814], [5.893, 8.271, 10.799], [5.864, 9.662, 8.807], [3.885, 5.499, 12.781], [3.862, 6.874, 14.685], [5.837, 8.192, 14.59], [5.863, 9.657, 12.733], [0.128, 0.096, 16.63], [7.816, 1.508, 18.477], [1.943, 2.846, 18.652], [1.958, 4.176, 16.649], [7.803, 0.133, 20.6], [0.022, 1.529, 22.733], [1.948, 2.852, 22.649], [1.926, 4.133, 20.668], [7.821, 5.51, 16.729], [0.029, 6.831, 18.701], [1.944, 8.268, 18.615], [1.954, 9.684, 16.656], [0.044, 5.531, 20.675], [0.006, 6.867, 22.641], [1.855, 8.366, 22.678], [2.025, 9.651, 20.624], [3.789, 0.066, 16.713], [3.912, 1.394, 18.696], [5.873, 2.794, 18.598], [5.856, 4.182, 16.696], [3.916, 0.009, 20.675], [3.888, 1.42, 22.642], [5.87, 2.804, 22.687], [5.904, 4.1, 20.634], [3.903, 5.501, 16.591], [3.879, 6.785, 18.597], [5.871, 8.153, 18.736], [5.871, 9.696, 16.673], [3.878, 5.388, 20.528], [3.91, 6.834, 22.616], [5.974, 8.252, 22.579], [5.79, 9.609, 20.665], [0.109, 0.151, 24.622], [7.812, 1.5, 26.496], [1.926, 2.846, 26.619], [1.947, 4.172, 24.616], [7.801, 0.112, 28.598], [0.001, 1.525, 30.71], [1.949, 2.814, 30.594], [1.92, 4.139, 28.639], [7.811, 5.532, 24.628], [0.024, 6.83, 26.63], [1.933, 8.281, 26.567], [1.925, 9.745, 24.637], [0.028, 5.541, 28.617], [-0.022, 6.888, 30.585], [1.864, 8.32, 30.615], [2.027, 9.643, 28.589], [3.798, 0.072, 24.627], [3.909, 1.399, 26.62], [5.884, 2.781, 26.547], [5.869, 4.146, 24.633], [3.916, 0.004, 28.597], [3.905, 1.407, 30.558], [5.866, 2.808, 30.601], [5.897, 4.109, 28.561], [3.913, 5.413, 24.7], [3.874, 6.8, 26.617], [5.873, 8.157, 26.726], [5.888, 9.699, 24.649], [3.879, 5.399, 28.543], [3.935, 6.83, 30.637], [5.959, 8.316, 30.639], [5.784, 9.604, 28.667]]}, "run_times": ["r²SCAN+rVV10 relaxation of a strained layer in VASP, 2 runs (32 atoms): 1,345 to 1,471 s each on 16 vCPUs (AMD EPYC).", "r²SCAN and HSE06 levels of a strained layer in VASP, 2 runs (32 atoms): 1,735 to 1,982 s each on 16 vCPUs (AMD EPYC).", "r²SCAN levels of a strained layer, without and with spin–orbit coupling, in VASP, 2 runs (32 atoms): 534 to 558 s each on 16 vCPUs (AMD EPYC, Intel Xeon).", "r²SCAN relaxation of the superlattice in VASP (128 atoms): 1,542 s on 60 vCPUs (AMD EPYC)."]}